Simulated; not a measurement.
{"formula": "MgGeSb2", "space_group": "I-42d", "property": "Pockels effect", "method": {"name": "r²SCAN perturbation theory for χ⁽²⁾, the Raman tensors and the Born charges, and r²SCAN+rVV10 finite displacements for the vibrations at Γ, in a clamped cell at 0 K and at low optical frequency", "program": "The DFT code, with our own scripts for combining those by Veithen, Gonze and Ghosez's formula", "known_error": "In our tests on three crystals whose gaps in r²SCAN are under 1.5 eV, CdSe's r was 0.9 times the measured one, GaAs's 1.4 times, and CuCl's had the wrong sign."}, "notes": ["r is in Voigt's notation, with x, y and z along a, b and c. Symmetry gives the entries that aren't listed, and all change sign in the inverted crystal.", "Each largest value is over all polarisations of the light and directions of the field. The field's sense, which isn't given, is the one that makes r positive, and its parts' signs follow that.", "A field E changes the refractive index n by −n³rE/2.", "The values leave out spin–orbit coupling.", "The remaining notes are on the crystal's structure and ground state.", "Without spin–orbit coupling, a narrow gap in r²SCAN+rVV10 of a compound of Sb, Te, Hg or Tl can be too wide as well as too narrow.", "With spin–orbit coupling a gap in r²SCAN+rVV10 is usually too narrow, so it needn't be nearer the real one than the gap without."], "structure": {"cell": {"a": 6.41, "c": 12.089}, "sites": [["Mg", "4a", 0, 0, 0], ["Ge", "4b", 0, 0, 0.5], ["Sb", "8d", 0.2717, 0.25, 0.125]], "relaxed_in": "r²SCAN+rVV10", "starting_structure": "a calculated one from the Alexandria database"}, "values": {"largest_r_pm_per_V": 8.83, "largest_n3r_pm_per_V": 413, "largest_n3r_over_the_permittivity_along_the_field_pm_per_V": 28.7, "of_the_largest_r": {"light_polarised": "at θ = 57° from z and φ = 45° from x", "field": "at θ = 50° from z and φ = 45° from x", "electrons_part_pm_per_V": 9.8, "ions_part_pm_per_V": -0.97, "clamped_permittivity_along_the_field": 14.5, "vibrations_that_give_most": [{"frequency_cm-1": 263, "part_pm_per_V": -0.59, "kinetic_energy": "81% on Mg and 17% on Sb"}, {"frequency_cm-1": 251, "part_pm_per_V": -0.24, "kinetic_energy": "77% on Mg and 21% on Sb"}, {"frequency_cm-1": 74, "part_pm_per_V": 0.23, "kinetic_energy": "73% on Sb and 22% on Ge"}]}, "r_pm_per_V": {"r63": -8.04, "r41": -7.43}, "electrons_parts_pm_per_V": {"r63": -8.98, "r41": -8.2}, "ions_parts_pm_per_V": {"r63": 0.95, "r41": 0.78}, "refractive_indices_for_light_polarised": {"across c": 3.552, "along c": 3.716}}, "ground_state": {"method": "r²SCAN+rVV10", "program": "dft", "energy_above_hull_meV_per_atom": 94, "magnetic_order": "none"}, "notes_on_the_results": {"notes": ["The electrons' response keeps r²SCAN's own gap, which is about 0.8 eV on its k-mesh, though a mesh can miss the band edges. The cell is clamped, as above its acoustic resonances, so the part that a piezoelectric strain adds is left out.", "The product n³r is largest for about the same light and field as r.", "The ratio of n³r to the clamped permittivity along the field is largest for about the same light and field as n³r. That permittivity is 14.4."]}, "run_times": {"this_property": ["r²SCAN DFPT Raman tensors and χ⁽²⁾ with their ground state (8 atoms, 4×4×4 k-mesh, 9×9×9 k-mesh for the density and further k-points of its own for the field's response): 18 min on 16 vCPUs (AMD EPYC).", "r²SCAN+rVV10 finite-difference Γ-point phonons with their ground state (8 atoms, 147 k-points): 69 s on 16 vCPUs (AMD EPYC).", "r²SCAN DFPT permittivity and Born charges with their ground state (8 atoms, 147 k-points, further k-points of its own for the field's response): 42 s on 16 vCPUs (AMD EPYC).", "Together these used 5.2 vCPU-hours."]}}